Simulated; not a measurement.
{"formula": "Hf3GeO8", "space_group": "P-43m", "property": "surface energy and band edges", "of": {"face": "(1 1 1)", "terminations": ["O, with 3 O at 0.53 Å beneath it as cut", "3 O, with O at 0.58 Å beneath it as cut"]}, "method": {"name": "r²SCAN on a slab, with HSE06 for the band edges that are marked so", "program": "dft", "known_error": "In our tests on ten faces, ionisation energies were on average 0.4 eV off in HSE06 and 0.8 in r²SCAN, and up to 1.1 and 1.7 too low (MgO), and seven faces' affinities 0.3 and 0.4 eV off on average, and up to 0.9 and 1.2; the surface energy is untested."}, "notes": ["The band edges are the crystal's own, and leave out the face's states in the gap, which either side may hold.", "The cut breaks 13.7 Hf–O (2.08 to 2.34 Å) and 2.3 Ge–O (1.78 Å) bonds per nm², besides 2.3 Ge–O (2.62 Å) contacts, for the two new faces together.", "The slab's two sides differ, so its energy and stress are their means, and any pair of numbers is in the order of the terminations.", "The slab is bare and stoichiometric. A learned potential (PET-OMat) chose its cut and starting positions, from which r²SCAN relaxed it, with its middle held. A reconstruction may have been missed.", "The values leave out spin–orbit coupling.", "The remaining notes are on the crystal's structure and ground state.", "The gap in r²SCAN is typically 20 to 30% too narrow, by our tests."], "caution": "Some of these results are doubtful; see the notes after them.", "structure": {"cell": {"a": 5.036}, "sites": [["Hf", "3c", 0, 0.5, 0.5], ["Ge", "1a", 0, 0, 0], ["O", "4e", 0.2043, 0.2043, 0.2043], ["O", "4e", 0.6997, 0.6997, 0.6997]], "relaxed_in": "r²SCAN", "starting_structure": "a calculated one from the Alexandria database", "slab": {"atoms": 72, "thickness_A": 17.4, "surface_cell": {"a": 7.12, "b": 7.12, "gamma": 60.0}}}, "values": {"mean_surface_energy_J_per_m2": 1.46, "ionisation_energy_eV": [7.37, 8.16], "electron_affinity_eV": [2.47, 3.26], "ionisation_energy_hse06_eV": [8.07, 8.93], "electron_affinity_hse06_eV": [1.97, 2.83], "filled_surface_states_above_valence_top_eV": 0.86, "empty_surface_states_below_conduction_bottom_eV": 0.41, "mean_tensile_surface_stress_averaged_over_directions_N_per_m": 3.3, "outer_atoms_move_out_from_slab_middle_A": [{"O": -0.09}, {"O": -0.04}]}, "ground_state": {"method": "r²SCAN", "program": "dft", "energy_above_hull_meV_per_atom": 13, "magnetic_order": "none"}, "notes_on_the_results": {"notes": ["Relaxing forms new Ge–O bonds of 1.98 Å in place of severed ones.", "The face's states suggest that broken Ge–O bonds are left dangling, and a face that rebonds can have a far lower energy and other band edges."]}, "run_times": {"this_property": ["The learned potential PET-OMat, first guess at the structure, which DFT may not use (12 atoms): 9 s on 4 vCPUs (Intel Xeon).", "The learned potential PET-OMat, screening and relaxations of candidate slabs, 3 runs (at most 128 atoms): from 71 s (1 face) to 4.1 min (9 faces) on 16 vCPUs, summing to 7.2 min.", "r²SCAN single point, 4 runs (cell with vacuum): from 25 s (72 atoms, 9 k-points) to 32 s (60 atoms, 12 k-points) on 16 vCPUs (AMD EPYC), summing to 1.8 min.", "r²SCAN single point, 11 runs: from 8 s (12 atoms, 80 k-points) to 63 s (48 atoms, 16 k-points, cell with vacuum) on 4 vCPUs (AMD EPYC), summing to 5.8 min.", "r²SCAN relaxation in a fixed cell, 6 runs (cell with vacuum): from 23 s (48 atoms, 9 k-points, 7 steps) to 88 s (36 atoms, 12 k-points, 10 steps) on 16 vCPUs, summing to 4.7 min.", "r²SCAN single point with band energies, 3 runs (cell with vacuum): from 36 s (48 atoms, 16 k-points, bands at 24 k-points) to 66 s (60 atoms, 12 k-points, bands at 22 k-points) on 16 vCPUs, summing to 2.8 min.", "r²SCAN single point with band energies (12 atoms, 54 k-points, bands at 1 k-point): 6 s on 4 vCPUs (AMD EPYC).", "HSE06 single point with band energies (12 atoms, 54 k-points, bands at 1 k-point): 15 s on 16 vCPUs (AMD EPYC).", "HSE06 single point, 3 runs (cell with vacuum): from 3.8 min (36 atoms, 9 k-points) to 7.2 min (36 atoms, 6 k-points) on 16 vCPUs, summing to 15 min.", "Together these used 8.9 vCPU-hours.", "These runs were for 3 cuts of its faces together."]}}